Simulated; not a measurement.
{"formula": "Pd2Cu", "space_group": "I4/mmm", "property": "electric field gradients and quadrupole couplings", "method": {"name": "r²SCAN", "program": "our DFT code", "known_error": "In our tests on 74 crystals, 83 quadrupole couplings of various elements lay typically 10% from the measured ones, and within 25% four times in five, though small ones can be far off."}, "notes": ["The gradients are for atoms at rest. Vzz is the tensor's principal value of largest size. A coupling is the size of eQVzz/h, for the isotope's tabulated quadrupole moment Q (Stone, IAEA, INDC(NDS)-0833, 2021).", "The gradient at Pd is what is left of large parts that cancel. In our repeats of gradients over 0.3 × 10²¹ V/m² that passed our other checks, our DFT code's and VASP's sizes differed by over a quarter at 3 of 36 sites of Pd and 12 of 55 of Pt."], "caution": "Some of these results are doubtful; see the notes after them.", "values": {"sites": {"Pd": {"Vzz_1e21_V_per_m2": -1.95, "asymmetry": 0.0, "isotope": "105Pd", "quadrupole_coupling_size_MHz": 31.1, "highest_NQR_line_MHz": 9.33}, "Cu": {"Vzz_1e21_V_per_m2": -0.75, "asymmetry": 0.0, "Vzz_axis": "along c", "isotope": "63Cu", "quadrupole_coupling_size_MHz": 3.98, "highest_NQR_line_MHz": 1.99}}}, "structure": {"cell": {"a": 2.733, "c": 11.094}, "sites": [["Pd", "4e", 0, 0, 0.3411], ["Cu", "2a", 0, 0, 0]], "relaxed_in": "r²SCAN", "starting_structure": "a calculated one from the Alexandria database"}, "ground_state": {"method": "r²SCAN", "program": "our DFT code", "energy_above_hull_meV_per_atom": 0, "magnetic_order": "none"}, "notes_on_the_results": {"notes": ["By Löwdin's projections, Cu's d orbitals hold 9.77 electrons, and dxy + dx²−y² − (dxz + dyz)/2 − dz² is +0.01, with z along the axis of Vzz. These counts move charge from anions to cations, so they compare only between sites with like neighbours, and to about 0.03 electron. A positive imbalance makes Vzz more positive, but uneven p orbitals, which aren't counted, often outweigh it.", "At Pd, a coarser mesh of k-points may change the gradient by up to a quarter, or by 0.04 × 10²¹ V/m² where it is small."]}, "run_times": {"this_property": ["Our DFT code, r²SCAN single point with electric field gradients (3 atoms, 24,696 k-points): 12 s on 16 vCPUs (AMD EPYC).", "Our DFT code, r²SCAN single point with electric field gradients (3 atoms, 9,000 k-points): 25 s on 4 vCPUs (Intel Xeon).", "Our DFT code, r²SCAN single point (3 atoms, 5,400 k-points): 11 s on 4 vCPUs (AMD EPYC).", "Together these used 5.6 vCPU-minutes."]}}